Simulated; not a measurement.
{"formula": "SrGaAs", "space_group": "Pnma", "property": "Bader charges", "method": {"name": "r²SCAN+rVV10, with Bader's analysis of the density", "program": "our DFT code", "known_error": "In our tests on over 100 crystals, our DFT code's and VASP's mean charges of an element differed by 0.01 e in the median, and by about 0.3 e at most, in perchlorates, where our DFT code's match a calculation with all the electrons."}, "notes": ["A Bader charge is not an oxidation state: in a salt it's usually smaller, and in an alloy it also counts how the atoms share the space.", "Our own script averages the atoms' charges, and gives any maximum of the density on a bond between two like atoms of a non-metal or metalloid to those atoms.", "Electrons between the atoms, as in an electride, count as an atom's unless the density has a maximum there."], "caution": "The crystal's structure or ground state is in some doubt; see the notes after the results.", "structure": {"cell": {"a": 7.474, "b": 4.648, "c": 8.845}, "sites": [["Sr", "4c", 0.1279, 0.25, 0.1651], ["Ga", "4c", 0.4917, 0.25, 0.9299], ["As", "4c", 0.1611, 0.25, 0.8203]], "relaxed_in": "r²SCAN+rVV10", "starting_structure": "a calculated one from the Alexandria database"}, "values": {"mean_charges_e": {"Sr": 1.41, "Ga": 0.05, "As": -1.46}, "mean_basin_volumes_Å3": {"Sr": 19.6, "Ga": 21.9, "As": 35.3}}, "ground_state": {"method": "r²SCAN+rVV10", "program": "our DFT code", "energy_above_hull_meV_per_atom": 19, "magnetic_order": "none"}, "notes_on_the_results": {"notes": ["The remaining notes are on the crystal's structure and ground state.", "The ground state's bands, in r²SCAN+rVV10, touch or overlap only slightly, and that functional can close a real gap."]}, "run_times": {"this_property": ["Our DFT code, r²SCAN+rVV10 single point with Bader charges (12 atoms, 280 k-points): 16 s on 16 vCPUs (AMD EPYC)."]}}